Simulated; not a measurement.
{"formula": "TmTiO3Cl", "space_group": "C2/m", "property": "band gap", "method": {"name": "HSE06, without phonons or spin–orbit coupling", "program": "our DFT code"}, "notes": ["HSE06's band edges were sought on its k-mesh, at points where the ground state's bands lie at or near their edges, and where its own levels pointed to a narrower gap. So a place that symmetry doesn't fix is usually taken from those bands, and is only rough.", "Real 4f levels can lie within the gap, and absorb light below it.", "Coordinates of k are in the reciprocal axes of the conventional cell.", "The remaining notes are on the crystal's structure and ground state.", "Tm is calculated as trivalent, with its 4f electrons held in the core, so their moment and levels are left out. Its PAW file is pslibrary's, regenerated with an added f projector that was set by agreement with VASP.", "Tm's empty 4f level may really lie below the conduction band, and narrow the gap."], "values": {"band_gap_eV": 4.85, "gap_type": "indirect", "valence_top_at": "near k = (0.5, 0, −0.58)", "conduction_bottom_at": "zone-boundary point k = (1, 0, 0)", "least_direct_gap_eV": 4.89, "least_direct_gap_at": "near k = (0.5, 0, −0.58)"}, "structure": {"cell": {"a": 9.768, "b": 3.846, "c": 9.646, "beta": 106.69}, "sites": [["Tm", "4i", 0.2241, 0, 0.204], ["Ti", "4i", 0.3822, 0, 0.5726], ["O", "4i", 0.1688, 0, 0.4328], ["O", "4i", 0.3485, 0, 0.7529], ["O", "4i", 0.4217, 0, 0.3736], ["Cl", "4i", 0.1136, 0, 0.9053]], "relaxed_in": "r²SCAN", "starting_structure": "a calculated one from the Materials Project"}, "ground_state": {"method": "r²SCAN", "program": "our DFT code", "energy_above_hull_meV_per_atom": 0, "band_gap_eV": 3.67, "magnetic_order_without_4f_moments": "none"}, "notes_on_the_results": {"on_the_method": {"known_error": "In our tests on 35 oxides of early transition metals to which it gave over 4 eV, HSE06's gap was always wider than the measured one, mostly an edge of absorption, by 1.0 eV on average."}}, "run_times": {"this_property": ["Our DFT code, HSE06 single point with band energies (12 atoms, 36 k-points, bands at 5 k-points): 67 s on 16 vCPUs (Intel Xeon)."]}}